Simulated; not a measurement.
{"material": "amorphous SiO₂/largely crystalline HfO₂ with an oxide layer of 50% Ac and 50% Ge", "family": "dipole layers between amorphous silica and largely crystalline hafnia", "design": {"dopant": "Ge", "codopant": "Ac", "share": 50}, "added_cations_1e14_per_cm2": {"Ac": 3.63, "Ge": 3.63}, "method": "Learned potentials made this structure. NEP89 quenched the two films, and PET-MAD relaxed them, and then, with every mass set to 25 u, melted the middle of the stack at 5000 K, held it at 3200 K for 4.5 ps, cooled it to 1400 K in 9 ps and then to 100 K, and relaxed it. r²SCAN at 500 eV (PAW, Γ point, dipole correction) then relaxed it for up to 12 steps, towards 0.12 eV/Å. Atoms tagged 0 stayed where the potentials put them, and those tagged 2 moved as one body. The undoped stacks' and crystalline oxides' values were calculated beforehand in the DFT code, with the same PAW files. A threshold shift is the vacuum step of a blank, which is the same stack with a layer of HfO₂, less this stack's.", "check_against_measurements": "This method missed its check: for six elements, differences between mean shifts were 0.32 V off, where 0.25 was allowed and predicting no change gives 0.44. That supports a large change's direction, and not its size. The other quantities are unchecked. No measured shift was compared for Ac. No measured shift was compared for Ge.", "limits": "There is no silicon channel, gate metal or fixed charge, and the layer was put at the interface by hand. The potentials have no explicit long-range electrostatics. PET-MAD's energies favour large dipoles more than r²SCAN's do, so it probably exaggerates differences between layers. The slab's free faces can set its gap. The melt's height is fixed by an assumed volume for each oxide, which the added thickness mostly repeats.", "note": "This is one small glass. Its step scatters from glass to glass by 0.6 to 1.2 V, depending on the layer, so only the mean of many is a prediction. A state's shares are as the DFT code divides it among the atoms, and another division would give other shares.", "zero_of_the_shifts": "The blank only adds HfO₂ to HfO₂, which should shift nothing, yet its vacuum step lies 0.26 ± 0.05 V from that of the stack with no layer, for an unknown cause. So the zero of these shifts is unsure by about that much, and those from the blank were mostly more negative than the measured ones.", "threshold_shift_of_all_cells_V": {"mean": -0.442, "standard_error": 0.082, "cells": 124, "mean_from_the_stack_with_no_layer": -0.177}, "r2SCAN": {"vacuum_step_hafnia_less_silica_eV": -0.977, "slab_gap_eV": 4.194, "highest_filled_state_shares": {"Si": 0.0, "O": 0.95, "Hf": 0.05, "Ac": 0.0, "Ge": 0.0}, "lowest_empty_state_shares": {"Si": 0.02, "O": 0.63, "Hf": 0.05, "Ac": 0.06, "Ge": 0.24}, "threshold_shift_V": -1.165, "largest_force_left_eV_per_angstrom": 0.671, "dopants": {"Ac": {"effective_coordination_number": 5.6, "oxygen_bond_angstrom": 2.545, "share_of_its_oxygens_on_Si": 0.55, "share_of_its_oxygens_on_Hf": 0.3}, "Ge": {"effective_coordination_number": 3.93, "oxygen_bond_angstrom": 1.75, "share_of_its_oxygens_on_Si": 0.23, "share_of_its_oxygens_on_Hf": 0.38}}, "Si_O_Si_bridges": 43, "oxygens_on_one_Si": 10, "O_O_bonds": 0}, "structure_from_the_learned_potentials": {"cell_angstrom": [10.5, 10.5, 30.0], "elements": "Si Si O O O Si O Si Si O O Si O O Si O O O O O O Si O O Si Si Si Si O O O Si O O O O Si O Si O O O O O Si O O O Si O O Si O Si O O Si O O O Si O Si O O O O O Si O Si O Hf O Hf O O O O O O O O O Hf Hf Hf Hf O O O O O O O Hf Hf Hf O O O O O Hf Hf O O O O Hf O Hf O O O Hf O Hf Hf O Hf O O Hf O O O O Hf Hf Hf O Hf O O O O O Hf O Hf O O O Ac O O O O Ge Ac O O O O Ac O O O O Ge O Ac Ge Ge O", "tags": "1101001110111000010010110100001001100010000000110111110001011111001110111111111111212121212221121122212222212222121221221212122121211121211112221111111111111111111111", "positions_angstrom": [[9.277, 6.145, 12.007], [5.731, 7.528, 9.707], [6.332, 1.3, 5.409], [2.865, 5.916, 12.763], [5.314, 8.679, 8.616], [4.929, 1.329, 6.263], [2.97, 10.055, 12.295], [7.758, 3.608, 10.715], [10.328, 2.522, 13.272], [9.841, 3.925, 7.136], [4.25, 1.881, 12.056], [8.133, 0.998, 12.166], [2.211, 3.821, 11.284], [1.359, 10.039, 5.656], [8.41, 9.022, 7.603], [3.289, 8.158, 5.836], [5.456, 6.79, 6.632], [8.357, 4.849, 11.6], [3.045, 9.826, 7.849], [9.927, 9.384, 7.174], [4.551, 6.552, 10.262], [8.284, 3.799, 7.598], [2.092, 1.343, 10.589], [0.021, 2.735, 11.689], [10.483, 0.13, 6.301], [7.524, 9.637, 16.153], [7.74, 1.018, 6.183], [6.879, 6.454, 7.327], [4.402, 2.863, 6.343], [0.426, 1.409, 7.171], [8.25, 2.063, 10.942], [3.821, 6.833, 6.615], [3.861, 0.31, 5.572], [5.57, 3.565, 13.767], [9.607, 6.633, 15.935], [8.003, 7.577, 6.998], [0.567, 2.962, 7.562], [3.082, 6.84, 8.093], [1.233, 2.709, 10.632], [7.867, 2.301, 7.17], [8.279, 9.181, 9.195], [9.19, 0.723, 5.43], [6.716, 6.516, 8.946], [3.444, 5.372, 5.988], [4.472, 10.071, 8.622], [1.948, 3.514, 6.988], [9.272, 1.247, 13.311], [4.314, 0.027, 10.15], [2.856, 9.693, 6.218], [6.187, 3.514, 11.198], [7.143, 5.747, 15.116], [3.42, 5.839, 9.279], [6.538, 8.15, 10.968], [8.342, 6.859, 14.988], [8.104, 3.951, 9.19], [0.556, 2.949, 9.18], [3.469, 4.04, 6.938], [9.074, 7.414, 10.984], [7.447, 10.14, 6.965], [7.088, 0.615, 15.62], [5.627, 2.61, 12.465], [1.373, 2.217, 13.748], [1.868, 5.382, 11.651], [0.322, 5.69, 12.043], [3.98, 4.497, 8.443], [5.157, 0.792, 7.796], [2.072, 5.943, 10.133], [8.266, 9.965, 11.684], [3.409, 0.725, 11.297], [7.414, 4.981, 6.902], [8.098, 8.678, 10.725], [8.793, 6.744, 13.413], [7.609, 6.212, 20.416], [0.598, 7.837, 18.983], [7.504, 1.086, 20.468], [1.469, 8.702, 14.238], [2.274, 10.481, 20.359], [5.725, 5.211, 20.337], [6.892, 1.962, 18.704], [2.335, 8.77, 17.074], [2.872, 2.798, 16.296], [9.249, 2.509, 20.678], [2.362, 9.493, 24.582], [2.455, 5.211, 20.609], [2.36, 2.809, 23.057], [2.324, 3.698, 19.298], [5.86, 8.058, 23.062], [9.311, 8.968, 19.349], [4.11, 6.655, 22.576], [7.67, 4.594, 18.81], [9.362, 9.49, 24.587], [7.61, 9.177, 22.77], [2.36, 1.433, 24.529], [9.393, 7.711, 20.939], [0.179, 0.0, 18.655], [4.112, 0.144, 24.154], [2.519, 8.887, 18.97], [9.527, 3.759, 19.07], [2.361, 6.684, 24.532], [0.611, 9.177, 22.767], [0.613, 6.656, 22.576], [9.001, 9.837, 16.908], [0.61, 3.927, 22.764], [5.86, 2.81, 23.057], [7.612, 0.143, 24.155], [2.358, 4.242, 24.583], [7.609, 6.657, 22.576], [0.756, 2.462, 18.969], [4.109, 1.406, 22.573], [7.611, 5.393, 24.156], [0.613, 1.405, 22.571], [9.361, 2.809, 23.056], [9.414, 5.227, 20.574], [5.862, 4.238, 24.586], [9.416, 10.432, 20.817], [4.11, 5.393, 24.158], [7.612, 1.405, 22.572], [5.945, 8.936, 19.242], [0.611, 5.393, 24.155], [9.361, 6.68, 24.53], [0.571, 1.095, 20.476], [4.111, 3.927, 22.769], [2.382, 7.739, 20.877], [9.361, 8.059, 23.061], [7.639, 10.078, 19.15], [4.114, 9.18, 22.766], [9.361, 1.429, 24.525], [0.68, 4.972, 18.782], [2.362, 8.06, 23.06], [4.084, 1.052, 20.486], [0.612, 0.144, 24.153], [5.79, 10.425, 20.759], [4.115, 6.444, 20.534], [3.72, 4.807, 18.2], [5.86, 9.487, 24.591], [0.713, 0.859, 16.043], [9.361, 4.24, 24.584], [2.373, 2.492, 20.963], [5.84, 3.583, 19.044], [5.53, 3.453, 16.824], [0.642, 6.41, 20.428], [5.862, 1.427, 24.524], [7.611, 3.927, 22.767], [5.858, 6.678, 24.532], [7.664, 3.324, 15.327], [7.676, 7.58, 18.99], [4.194, 7.657, 18.959], [9.661, 3.655, 14.163], [9.209, 2.406, 17.327], [1.998, 1.657, 15.24], [4.952, 0.816, 16.768], [4.254, 10.198, 18.806], [4.017, 2.392, 18.951], [4.319, 8.37, 14.243], [6.255, 9.254, 17.143], [5.043, 6.225, 13.56], [5.89, 7.694, 20.93], [3.649, 5.526, 15.467], [6.7, 1.405, 12.839], [5.832, 2.546, 20.909], [3.971, 4.244, 16.536], [7.712, 8.393, 15.124], [1.441, 7.058, 15.805], [9.978, 0.824, 17.245], [2.987, 9.413, 13.912], [3.262, 0.458, 14.928]]}, "structure_after_r2SCAN": {"cell_angstrom": [10.5, 10.5, 30.0], "elements": "Si Si O O O Si O Si Si O O Si O O Si O O O O O O Si O O Si Si Si Si O O O Si O O O O Si O Si O O O O O Si O O O Si O O Si O Si O O Si O O O Si O Si O O O O O Si O Si O Hf O Hf O O O O O O O O O Hf Hf Hf Hf O O O O O O O Hf Hf Hf O O O O O Hf Hf O O O O Hf O Hf O O O Hf O Hf Hf O Hf O O Hf O O O O Hf Hf Hf O Hf O O O O O Hf O Hf O O O Ac O O O O Ge Ac O O O O Ac O O O O Ge O Ac Ge Ge O", "tags": "1101001110111000010010110100001001100010000000110111110001011111001110111111111111212121212221121122212222212222121221221212122121211121211112221111111111111111111111", "positions_angstrom": [[9.197, 5.983, 12.001], [5.715, 7.522, 9.707], [6.332, 1.3, 5.409], [2.622, 5.741, 12.919], [5.314, 8.679, 8.616], [4.929, 1.329, 6.263], [2.91, 9.719, 12.042], [7.633, 3.536, 10.666], [10.077, 2.514, 13.318], [9.841, 3.925, 7.136], [4.068, 1.721, 12.038], [8.012, 0.938, 12.102], [2.152, 3.689, 11.295], [1.359, 10.039, 5.656], [8.41, 9.022, 7.603], [3.289, 8.158, 5.836], [5.456, 6.79, 6.632], [8.207, 4.766, 11.567], [3.045, 9.826, 7.849], [9.927, 9.384, 7.174], [4.546, 6.545, 10.244], [8.284, 3.799, 7.598], [1.916, 1.192, 10.618], [-0.066, 2.646, 11.745], [10.483, 0.13, 6.301], [6.986, 8.862, 15.798], [7.74, 1.018, 6.183], [6.879, 6.454, 7.327], [4.402, 2.863, 6.343], [0.426, 1.409, 7.171], [8.175, 2.005, 10.892], [3.821, 6.833, 6.615], [3.861, 0.31, 5.572], [5.36, 3.433, 13.628], [9.223, 6.452, 16.136], [8.003, 7.577, 6.998], [0.567, 2.962, 7.562], [3.082, 6.84, 8.093], [1.132, 2.607, 10.662], [7.867, 2.301, 7.17], [8.279, 9.181, 9.195], [9.19, 0.723, 5.43], [6.716, 6.516, 8.946], [3.444, 5.372, 5.988], [4.472, 10.071, 8.622], [1.948, 3.514, 6.988], [9.051, 1.2, 13.337], [4.29, 0.06, 10.113], [2.856, 9.693, 6.218], [6.049, 3.362, 11.063], [7.037, 5.12, 15.089], [3.426, 5.832, 9.283], [6.502, 8.178, 10.943], [8.129, 6.308, 14.97], [8.104, 3.951, 9.19], [0.556, 2.949, 9.18], [3.469, 4.04, 6.938], [8.966, 7.349, 11.117], [7.447, 10.14, 6.965], [6.284, -0.254, 15.382], [5.438, 2.501, 12.338], [1.022, 2.217, 14.01], [1.803, 5.244, 11.65], [0.227, 5.516, 11.882], [3.98, 4.497, 8.443], [5.157, 0.792, 7.796], [2.112, 5.865, 10.182], [8.25, 9.92, 11.666], [3.269, 0.565, 11.251], [7.414, 4.981, 6.902], [8.063, 8.632, 10.721], [8.983, 6.312, 13.56], [7.312, 4.81, 20.137], [0.358, 6.452, 18.73], [7.294, -0.42, 20.216], [1.023, 8.368, 13.786], [1.914, 8.993, 20.028], [5.507, 3.703, 20.249], [7.051, 0.813, 18.644], [2.104, 7.759, 16.804], [2.363, 2.124, 16.566], [9.014, 1.016, 20.541], [2.061, 7.937, 24.307], [2.097, 3.704, 20.417], [2.059, 1.253, 22.781], [1.994, 2.245, 19.033], [5.559, 6.502, 22.787], [9.009, 7.478, 18.988], [3.809, 5.099, 22.301], [7.362, 3.364, 18.536], [9.061, 7.933, 24.312], [7.309, 7.621, 22.494], [2.059, -0.123, 24.254], [9.071, 6.234, 20.627], [-0.385, -1.296, 18.262], [3.811, -1.412, 23.879], [2.26, 7.433, 18.709], [9.131, 2.318, 18.91], [2.06, 5.128, 24.256], [0.31, 7.62, 22.491], [0.312, 5.1, 22.3], [8.523, 9.182, 16.21], [0.309, 2.371, 22.488], [5.56, 1.254, 22.781], [7.311, -1.414, 23.88], [2.057, 2.686, 24.308], [7.308, 5.101, 22.301], [0.39, 1.027, 18.72], [3.808, -0.15, 22.297], [7.31, 3.837, 23.88], [0.312, -0.151, 22.296], [9.06, 1.253, 22.781], [9.089, 3.764, 20.384], [5.561, 2.682, 24.31], [9.139, 8.886, 20.543], [3.809, 3.837, 23.882], [7.311, -0.151, 22.297], [5.672, 7.54, 18.938], [0.31, 3.836, 23.879], [9.06, 5.124, 24.254], [0.234, -0.396, 20.18], [3.81, 2.371, 22.493], [2.128, 6.223, 20.598], [9.06, 6.503, 22.785], [7.385, 8.664, 18.801], [3.813, 7.623, 22.49], [9.06, -0.127, 24.25], [0.33, 3.519, 18.595], [2.061, 6.504, 22.784], [3.806, -0.401, 20.206], [0.311, -1.412, 23.877], [5.552, 8.962, 20.462], [3.819, 4.917, 20.18], [3.592, 3.564, 18.395], [5.559, 7.931, 24.315], [0.572, -0.059, 15.959], [9.06, 2.684, 24.308], [2.08, 0.98, 20.656], [5.622, 2.178, 18.899], [5.189, 2.424, 16.696], [0.345, 4.934, 20.154], [5.561, -0.129, 24.248], [7.31, 2.371, 22.491], [5.557, 5.122, 24.256], [7.295, 2.589, 15.246], [7.353, 6.183, 18.684], [3.927, 6.223, 18.638], [9.301, 3.599, 14.156], [8.994, 1.452, 16.927], [1.537, 1.178, 15.283], [4.127, -0.686, 16.442], [3.951, 8.754, 18.633], [3.783, 0.957, 18.666], [3.823, 8.177, 14.354], [5.905, 8.131, 16.84], [4.866, 5.903, 14.041], [5.579, 6.224, 20.628], [3.401, 4.731, 15.677], [6.555, 1.324, 12.741], [5.485, 1.007, 20.65], [3.713, 3.366, 16.631], [7.151, 7.643, 14.694], [0.976, 6.448, 15.138], [9.636, -0.196, 16.945], [2.546, 9.097, 13.622], [2.777, 0.182, 14.548]]}, "run_times": ["melt and quench of 2 cells with the learned potential PET-MAD, 64 runs (166 atoms): 2,563 to 6,130 s each on 4 vCPUs (AMD EPYC, Intel Xeon).", "r²SCAN relaxation, 128 runs (166 atoms): 280 to 3,673 s each on 16 vCPUs (AMD EPYC, Intel Xeon).", "HSE06 single point, 4 runs (166 atoms): 729 to 1,142 s each on 16 vCPUs (AMD EPYC)."]}